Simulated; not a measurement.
{"material": "ZrOs on Si(111)", "family": "metallic compounds on silicon and germanium", "design": {"semiconductor": "Si", "face": "(111)", "contact": "ZrOs"}, "name": "ZrOs on Si(111)", "semiconductor": "Si", "semiconductor_face": "(111)", "contact": "ZrOs", "contact_structure": "relaxed from COD 1523503", "contact_space_group": "Pm-3m", "spin": "none, so any magnetic order is left out", "terminating_element": null, "segregated_element": null, "method": "Periodic cells of alternating semiconductor and contact, each with two interfaces and its own orientation of the contact, which takes the strain. The learned potential PET-MAD chose each cell's endings and arrangement. Our DFT code then relaxed all but the semiconductor's middle in r²SCAN (PAW, 480 eV). A barrier joins r²SCAN's Fermi level to the bulk's HSE06 band edges through the electrostatic potential in that middle, with spin–orbit coupling in the valence edge. It and the interface energy are means of the cell's two interfaces. The interface energy is against the bulk semiconductor and the strained contact, whose strain energy is the learned potential's, at the chemical potentials given, and against the pure element for any added atoms. A relaxation has settled once its forces are under 0.12 eV/Å and the next step promises under 0.03 eV, or once they are under 0.35 eV/Å and two steps have gained under 0.03 eV.", "check_against_measurements": {"summary": "This method failed its comparison with measurements on such contacts. Against published barriers of 12 compound contacts on Si and Ge, half of them sputtered nitrides and most with one reading, it was 0.30 eV off (root mean square). The difference between two contacts was 0.36 eV off, which is worse than the 0.26 eV of predicting none, and had the right sign in only 7 of 18 pairs that differ by 0.2 eV or more. Three of the nitrides, including the worst miss, had an amorphous layer at the interface, which the calculation lacks, but it fails without them too. SiGe and interface energies are unchecked. So these values are this method's, and aren't known to be a real contact's.", "properties": {}}, "notes": ["every interface is clean and at 0 K; the search lets the outer 3 to 4 Å of each crystal mix, which for a reactive metal can take up most or all of the contact, as that may be only 11 Å thick", "the search is short and can miss the lowest arrangement, and the barriers have no image lowering or band bending", "the k-mesh is shifted to leave out the zone's centre, so states at a band's very edge aren't sampled; a negative barrier means that the Fermi level lies in the band, and its size is rough", "VASP supplied the band edges' small steps from the k-mesh to the true extrema, and the spin–orbit shift"], "caution": "Some of these results are doubtful; see the notes after them.", "electron_barrier_eV": 0.29, "hole_barrier_eV": 0.83, "hse06_band_gap_eV": 1.12, "interface_energy_J_per_m2": 0.66, "values_are": "means over the cells", "cells_without_a_result": 0, "barrier_standard_error_eV": 0.07, "barrier_standard_error_is": "from the 0.14 eV by which such a contact's cells usually scatter", "chemical_potentials_against_the_elements_eV": {"Si": 0.0, "Zr": -0.63, "Os": -0.63}, "cells": [{"contact_face": "(100)", "contact_strains_percent": [1.8, -2.1], "area_angstrom2": 64.1, "formula": "Os24Si69Zr29", "electron_barrier_eV": 0.2, "hole_barrier_eV": 0.92, "interface_energy_J_per_m2": 0.75, "rough_electron_barriers_at_the_semiconductors_upper_and_lower_faces_from_the_field_in_its_middle_eV": [0.25, 0.15], "depth_of_the_deepest_atom_whose_bonding_differs_from_the_bulks_angstrom": 4.0, "k_mesh": [4, 4, 1], "largest_force_eV_per_angstrom": 0.034, "relaxation_settled": true, "thickest_mixed_layer_angstrom": 2.8, "contact_atoms": 53, "contact_atoms_over_3.6_angstrom_from_the_semiconductors": 27, "structure_from_the_learned_potential": {"lattice_angstrom": [[0.0, 6.662, 0.0], [-9.616, -3.331, 0.0], [-3.882, -4.217, 35.702]], "species": ["Zr", "Zr", "Zr", "Zr", "Zr", "Zr", "Os", "Os", "Os", "Os", "Os", "Os", "Si", "Zr", "Zr", "Zr", "Si", "Zr", "Si", "Si", "Zr", "Si", "Si", "Si", "Si", "Si", "Si", "Si", "Si", "Si", "Si", "Si", "Si", "Si", "Si", "Si", "Si", "Si", "Si", "Si", "Si", "Si", "Si", "Si", "Si", "Si", "Si", "Si", "Si", "Si", "Si", "Si", "Si", "Si", "Si", "Si", "Si", "Si", "Si", "Si", "Si", "Si", "Si", "Si", "Si", "Si", "Si", "Si", "Si", "Si", "Si", "Si", "Si", "Si", "Si", "Si", "Si", "Si", "Si", "Si", "Si", "Zr", "Si", "Si", "Si", "Si", "Zr", "Zr", "Zr", "Zr", "Zr", "Si", "Os", "Os", "Os", "Os", "Os", "Os", "Zr", "Zr", "Zr", "Zr", "Zr", "Zr", "Os", "Os", "Os", "Os", "Os", "Os", "Zr", "Zr", "Zr", "Zr", "Zr", "Zr", "Os", "Os", "Os", "Os", "Os", "Os"], "cartesian_positions_angstrom": [[-3.801, 1.657, -14.494], [-3.817, 4.966, -14.324], [-7.06, 1.637, -14.333], [-7.036, -1.694, -14.317], [-0.619, 4.961, -14.287], [-0.594, 1.64, -14.239], [-5.414, 3.25, -12.762], [-5.364, 0.06, -12.754], [-2.292, 0.008, -12.711], [-2.26, 3.262, -12.702], [-8.633, 3.254, -12.643], [-8.557, -0.015, -12.621], [-3.905, 1.705, -11.748], [-6.458, -1.701, -11.006], [-0.837, 4.904, -10.963], [-6.83, 1.671, -10.921], [-3.783, -0.502, -10.839], [-1.521, 1.547, -10.461], [-8.668, 3.668, -10.28], [-8.754, -0.484, -10.274], [-3.815, 3.707, -10.09], [-3.809, -0.074, -8.43], [-5.881, 3.321, -8.398], [-1.825, 3.348, -8.289], [-7.66, -0.012, -8.213], [-0.012, 6.622, -8.169], [-5.709, 1.103, -7.541], [-1.94, 1.09, -7.486], [-3.842, 4.389, -7.443], [-7.681, -2.228, -7.421], [-9.576, 1.089, -7.413], [-7.693, -2.221, -5.104], [-3.846, 4.442, -5.104], [-5.77, 1.11, -5.104], [0.0, 4.442, -5.104], [-1.923, 1.11, -5.104], [-5.77, -1.11, -4.318], [-1.923, 5.552, -4.318], [-3.846, 2.221, -4.318], [-7.693, 2.221, -4.318], [0.0, 2.221, -4.318], [-5.77, -1.11, -1.963], [-1.923, 5.552, -1.963], [-3.846, 2.221, -1.963], [-7.693, 2.221, -1.963], [0.0, 2.221, -1.963], [-3.846, 0.0, -1.178], [0.0, 6.662, -1.178], [-1.923, 3.331, -1.178], [-5.77, 3.331, -1.178], [-7.693, 0.0, -1.178], [-3.846, 0.0, 1.178], [0.0, 6.662, 1.178], [-1.923, 3.331, 1.178], [-5.77, 3.331, 1.178], [-7.693, 0.0, 1.178], [-1.923, 1.11, 1.963], [-7.693, -2.221, 1.963], [0.0, 4.442, 1.963], [-3.846, 4.442, 1.963], [-5.77, 1.11, 1.963], [-1.923, 1.11, 4.318], [-7.693, -2.221, 4.318], [0.0, 4.442, 4.318], [-3.846, 4.442, 4.318], [-5.77, 1.11, 4.318], [0.0, 2.221, 5.104], [-5.77, -1.11, 5.104], [-7.693, 2.221, 5.104], [-1.923, 5.552, 5.104], [-3.846, 2.221, 5.104], [-7.701, 2.263, 7.438], [-9.591, -1.076, 7.462], [-5.809, -1.073, 7.465], [-3.751, 2.153, 7.479], [-2.03, 5.482, 7.477], [-0.159, -0.039, 8.259], [-5.628, 3.29, 8.261], [-3.911, -0.038, 8.386], [-1.868, 3.293, 8.392], [-7.702, 0.159, 8.439], [-7.7, -2.238, 9.262], [-2.85, -0.827, 10.413], [-2.942, 2.504, 10.414], [-8.888, 2.319, 10.527], [-6.516, 2.318, 10.532], [-0.987, 0.868, 11.361], [-7.704, 0.099, 11.342], [-4.805, 4.199, 11.367], [-1.209, 4.132, 11.48], [-4.584, 0.799, 11.485], [-7.701, -2.532, 12.029], [-2.902, -0.868, 13.064], [-2.891, 2.464, 13.064], [-9.255, 2.445, 13.138], [-6.155, 2.446, 13.142], [-9.298, -0.952, 13.26], [-6.109, -0.951, 13.265], [-1.311, 0.766, 14.769], [-4.478, 4.097, 14.778], [-1.312, 4.111, 14.78], [-4.478, 0.78, 14.786], [-7.703, 0.744, 14.796], [-7.701, -2.598, 14.887], [-9.317, -0.908, 16.454], [-2.898, 2.432, 16.43], [-6.091, 2.409, 16.447], [-9.315, 2.409, 16.44], [-2.896, -0.9, 16.431], [-6.089, -0.908, 16.46], [-1.296, 4.087, 18.082], [-4.482, 4.088, 18.102], [-7.698, -2.578, 18.068], [-1.304, 0.758, 18.076], [-4.495, 0.756, 18.094], [-7.703, 0.752, 18.082], [-9.315, -0.9, 19.701], [-2.904, 2.422, 19.736], [-6.088, 2.411, 19.723], [-9.313, 2.411, 19.707], [-2.901, -0.918, 19.739], [-6.087, -0.903, 19.718]]}, "structure_relaxed_in_r2scan": {"lattice_angstrom": [[0.0, 6.662, 0.0], [-9.616, -3.331, 0.0], [-3.934, -4.188, 35.758]], "species": ["Zr", "Zr", "Zr", "Zr", "Zr", "Zr", "Os", "Os", "Os", "Os", "Os", "Os", "Si", "Zr", "Zr", "Zr", "Si", "Zr", "Si", "Si", "Zr", "Si", "Si", "Si", "Si", "Si", "Si", "Si", "Si", "Si", "Si", "Si", "Si", "Si", "Si", "Si", "Si", "Si", "Si", "Si", "Si", "Si", "Si", "Si", "Si", "Si", "Si", "Si", "Si", "Si", "Si", "Si", "Si", "Si", "Si", "Si", "Si", "Si", "Si", "Si", "Si", "Si", "Si", "Si", "Si", "Si", "Si", "Si", "Si", "Si", "Si", "Si", "Si", "Si", "Si", "Si", "Si", "Si", "Si", "Si", "Si", "Zr", "Si", "Si", "Si", "Si", "Zr", "Zr", "Zr", "Zr", "Zr", "Si", "Os", "Os", "Os", "Os", "Os", "Os", "Zr", "Zr", "Zr", "Zr", "Zr", "Zr", "Os", "Os", "Os", "Os", "Os", "Os", "Zr", "Zr", "Zr", "Zr", "Zr", "Zr", "Os", "Os", "Os", "Os", "Os", "Os"], "cartesian_positions_angstrom": [[-3.784, 1.612, -14.494], [-3.786, 4.928, -14.343], [-7.021, 1.613, -14.356], [-7.012, -1.731, -14.333], [-0.584, 4.925, -14.313], [-0.568, 1.615, -14.246], [-5.376, 3.214, -12.797], [-5.347, -0.01, -12.769], [-2.265, -0.023, -12.743], [-2.253, 3.206, -12.753], [-8.628, 3.234, -12.745], [-8.516, -0.045, -12.706], [-3.913, 1.634, -11.731], [-6.43, -1.79, -11.016], [-0.929, 4.792, -11.0], [-6.895, 1.61, -10.978], [-3.715, -0.721, -10.962], [-1.566, 1.464, -10.442], [-8.687, 3.552, -10.342], [-8.785, -0.559, -10.36], [-3.839, 3.581, -10.012], [-3.811, -0.088, -8.499], [-5.904, 3.335, -8.377], [-1.816, 3.341, -8.31], [-7.698, -0.014, -8.292], [-0.001, 6.619, -8.198], [-5.716, 1.081, -7.566], [-1.952, 1.059, -7.487], [-3.836, 4.42, -7.424], [-7.706, -2.214, -7.42], [-9.576, 1.085, -7.416], [-7.693, -2.221, -5.104], [-3.846, 4.442, -5.104], [-5.77, 1.11, -5.104], [0.0, 4.442, -5.104], [-1.923, 1.11, -5.104], [-5.77, -1.11, -4.318], [-1.923, 5.552, -4.318], [-3.846, 2.221, -4.318], [-7.693, 2.221, -4.318], [0.0, 2.221, -4.318], [-5.77, -1.11, -1.963], [-1.923, 5.552, -1.963], [-3.846, 2.221, -1.963], [-7.693, 2.221, -1.963], [0.0, 2.221, -1.963], [-3.846, 0.0, -1.178], [0.0, 6.662, -1.178], [-1.923, 3.331, -1.178], [-5.77, 3.331, -1.178], [-7.693, 0.0, -1.178], [-3.846, 0.0, 1.178], [0.0, 6.662, 1.178], [-1.923, 3.331, 1.178], [-5.77, 3.331, 1.178], [-7.693, 0.0, 1.178], [-1.923, 1.11, 1.963], [-7.693, -2.221, 1.963], [0.0, 4.442, 1.963], [-3.846, 4.442, 1.963], [-5.77, 1.11, 1.963], [-1.923, 1.11, 4.318], [-7.693, -2.221, 4.318], [0.0, 4.442, 4.318], [-3.846, 4.442, 4.318], [-5.77, 1.11, 4.318], [0.0, 2.221, 5.104], [-5.77, -1.11, 5.104], [-7.693, 2.221, 5.104], [-1.923, 5.552, 5.104], [-3.846, 2.221, 5.104], [-7.677, 2.261, 7.407], [-9.589, -1.049, 7.457], [-5.8, -1.059, 7.448], [-3.736, 2.201, 7.501], [-2.013, 5.516, 7.484], [-0.094, -0.013, 8.183], [-5.656, 3.327, 8.201], [-3.908, -0.013, 8.354], [-1.839, 3.335, 8.414], [-7.691, 0.154, 8.427], [-7.69, -2.26, 9.324], [-2.885, -0.836, 10.39], [-2.967, 2.471, 10.401], [-8.912, 2.312, 10.578], [-6.55, 2.314, 10.603], [-1.084, 0.837, 11.498], [-7.728, 0.107, 11.409], [-4.756, 4.161, 11.481], [-1.276, 4.124, 11.535], [-4.581, 0.786, 11.565], [-7.72, -2.534, 12.083], [-2.926, -0.897, 13.173], [-2.911, 2.424, 13.176], [-9.278, 2.474, 13.198], [-6.17, 2.465, 13.209], [-9.344, -0.946, 13.282], [-6.107, -0.947, 13.285], [-1.334, 0.746, 14.842], [-4.498, 4.078, 14.849], [-1.326, 4.097, 14.84], [-4.513, 0.764, 14.855], [-7.728, 0.737, 14.83], [-7.724, -2.596, 14.926], [-9.334, -0.91, 16.496], [-2.917, 2.425, 16.48], [-6.113, 2.409, 16.489], [-9.333, 2.406, 16.483], [-2.917, -0.909, 16.481], [-6.114, -0.913, 16.501], [-1.314, 4.085, 18.128], [-4.514, 4.085, 18.154], [-7.721, -2.579, 18.114], [-1.316, 0.755, 18.127], [-4.516, 0.753, 18.139], [-7.72, 0.748, 18.123], [-9.335, -0.901, 19.733], [-2.921, 2.421, 19.764], [-6.106, 2.411, 19.752], [-9.333, 2.41, 19.735], [-2.925, -0.918, 19.77], [-6.11, -0.906, 19.739]]}}, {"contact_face": "(210)", "contact_strains_percent": [5.1, 1.8], "area_angstrom2": 51.3, "formula": "Os14Si56Zr19", "electron_barrier_eV": 0.28, "hole_barrier_eV": 0.84, "interface_energy_J_per_m2": 0.45, "rough_electron_barriers_at_the_semiconductors_upper_and_lower_faces_from_the_field_in_its_middle_eV": [0.36, 0.19], "k_mesh": [4, 4, 1], "largest_force_eV_per_angstrom": 0.072, "relaxation_settled": true, "thickest_mixed_layer_angstrom": 2.4, "contact_atoms": 33, "contact_atoms_over_3.6_angstrom_from_the_semiconductors": 12, "structure_from_the_learned_potential": {"lattice_angstrom": [[0.0, 6.662, 0.0], [-7.693, 0.0, 0.0], [-2.545, -2.665, 33.471]], "species": ["Zr", "Zr", "Os", "Os", "Zr", "Zr", "Si", "Os", "Zr", "Zr", "Si", "Si", "Si", "Zr", "Si", "Si", "Si", "Si", "Si", "Si", "Si", "Si", "Si", "Si", "Si", "Si", "Si", "Si", "Si", "Si", "Si", "Si", "Si", "Si", "Si", "Si", "Si", "Si", "Si", "Si", "Si", "Si", "Si", "Si", "Si", "Si", "Si", "Si", "Si", "Si", "Si", "Si", "Si", "Si", "Si", "Si", "Si", "Si", "Si", "Si", "Si", "Si", "Si", "Zr", "Si", "Si", "Zr", "Os", "Si", "Zr", "Zr", "Os", "Os", "Zr", "Zr", "Os", "Os", "Zr", "Zr", "Os", "Os", "Zr", "Zr", "Os", "Os", "Zr", "Zr", "Os", "Os"], "cartesian_positions_angstrom": [[-0.48, 4.586, -14.217], [-0.466, 1.295, -13.987], [-2.646, 6.264, -13.223], [-2.651, 2.925, -13.251], [-5.262, 1.234, -12.518], [-4.796, 4.586, -12.496], [-7.231, 5.989, -12.181], [-7.324, 3.338, -12.009], [-1.718, 4.6, -10.985], [-0.856, 1.313, -10.759], [-3.44, 2.478, -10.96], [-3.514, 0.006, -10.824], [-5.742, 2.869, -10.343], [-6.023, 5.653, -9.83], [-1.922, 3.322, -8.449], [-0.134, 0.044, -8.231], [-3.866, 6.628, -8.342], [-5.77, 3.311, -8.073], [-0.072, 4.435, -7.468], [-2.023, 1.168, -7.479], [-5.823, 1.048, -7.44], [-3.795, 4.425, -7.467], [-5.77, 1.11, -5.104], [0.0, 4.442, -5.104], [-1.923, 1.11, -5.104], [-3.846, 4.442, -5.104], [-3.846, 2.221, -4.318], [-5.77, 5.552, -4.318], [0.0, 2.221, -4.318], [-1.923, 5.552, -4.318], [-3.846, 2.221, -1.963], [-5.77, 5.552, -1.963], [0.0, 2.221, -1.963], [-1.923, 5.552, -1.963], [-1.923, 3.331, -1.178], [-3.846, 6.662, -1.178], [-5.77, 3.331, -1.178], [0.0, 6.662, -1.178], [-1.923, 3.331, 1.178], [-3.846, 6.662, 1.178], [-5.77, 3.331, 1.178], [0.0, 6.662, 1.178], [0.0, 4.442, 1.963], [-1.923, 1.11, 1.963], [-3.846, 4.442, 1.963], [-5.77, 1.11, 1.963], [0.0, 4.442, 4.318], [-1.923, 1.11, 4.318], [-3.846, 4.442, 4.318], [-5.77, 1.11, 4.318], [-5.77, 5.552, 5.104], [0.0, 2.221, 5.104], [-1.923, 5.552, 5.104], [-3.846, 2.221, 5.104], [-3.884, 2.199, 7.422], [-5.805, 5.602, 7.472], [-1.949, 5.624, 7.484], [-7.62, 2.186, 7.484], [-1.919, 3.328, 7.95], [-5.715, 3.391, 8.336], [-3.909, 0.023, 8.362], [-0.02, -0.013, 8.395], [-2.155, 3.489, 10.184], [-7.18, 1.948, 10.498], [-4.527, 0.751, 10.592], [-4.535, 3.194, 10.651], [-6.329, 5.344, 10.646], [-0.618, 3.97, 11.825], [-0.861, 6.605, 11.831], [-3.152, 5.209, 12.204], [-2.742, 1.873, 12.321], [-5.312, 3.582, 12.939], [-5.248, 0.256, 12.938], [-7.477, 1.938, 13.715], [-7.446, 5.274, 13.931], [-2.166, 3.616, 14.445], [-2.117, 0.236, 14.42], [-4.434, 1.936, 15.121], [-4.444, 5.251, 15.168], [-6.773, 3.573, 15.925], [-6.738, 0.28, 15.916], [-1.365, 1.927, 16.559], [-1.425, 5.258, 16.636], [-3.741, 3.614, 17.282], [-3.72, 0.24, 17.267], [-6.038, 1.926, 18.032], [-6.062, 5.262, 18.094], [-0.683, 3.579, 18.807], [-0.638, 0.274, 18.756]]}, "structure_relaxed_in_r2scan": {"lattice_angstrom": [[0.0, 6.662, 0.0], [-7.693, 0.0, 0.0], [-2.426, -2.676, 33.481]], "species": ["Zr", "Zr", "Os", "Os", "Zr", "Zr", "Si", "Os", "Zr", "Zr", "Si", "Si", "Si", "Zr", "Si", "Si", "Si", "Si", "Si", "Si", "Si", "Si", "Si", "Si", "Si", "Si", "Si", "Si", "Si", "Si", "Si", "Si", "Si", "Si", "Si", "Si", "Si", "Si", "Si", "Si", "Si", "Si", "Si", "Si", "Si", "Si", "Si", "Si", "Si", "Si", "Si", "Si", "Si", "Si", "Si", "Si", "Si", "Si", "Si", "Si", "Si", "Si", "Si", "Zr", "Si", "Si", "Zr", "Os", "Si", "Zr", "Zr", "Os", "Os", "Zr", "Zr", "Os", "Os", "Zr", "Zr", "Os", "Os", "Zr", "Zr", "Os", "Os", "Zr", "Zr", "Os", "Os"], "cartesian_positions_angstrom": [[-0.544, 4.571, -14.236], [-0.485, 1.271, -14.022], [-2.618, 6.275, -13.252], [-2.626, 2.888, -13.295], [-5.315, 1.206, -12.496], [-4.803, 4.55, -12.529], [-7.219, 5.959, -12.209], [-7.347, 3.375, -12.031], [-1.723, 4.587, -10.958], [-0.895, 1.271, -10.862], [-3.448, 2.482, -11.021], [-3.525, -0.009, -10.835], [-5.801, 2.797, -10.378], [-6.022, 5.642, -9.857], [-1.903, 3.342, -8.438], [-0.155, 0.037, -8.278], [-3.838, 6.638, -8.356], [-5.764, 3.305, -8.108], [-0.064, 4.44, -7.454], [-2.01, 1.181, -7.474], [-5.843, 1.042, -7.457], [-3.79, 4.423, -7.472], [-5.77, 1.11, -5.104], [0.0, 4.442, -5.104], [-1.923, 1.11, -5.104], [-3.846, 4.442, -5.104], [-3.846, 2.221, -4.318], [-5.77, 5.552, -4.318], [0.0, 2.221, -4.318], [-1.923, 5.552, -4.318], [-3.846, 2.221, -1.963], [-5.77, 5.552, -1.963], [0.0, 2.221, -1.963], [-1.923, 5.552, -1.963], [-1.923, 3.331, -1.178], [-3.846, 6.662, -1.178], [-5.77, 3.331, -1.178], [0.0, 6.662, -1.178], [-1.923, 3.331, 1.178], [-3.846, 6.662, 1.178], [-5.77, 3.331, 1.178], [0.0, 6.662, 1.178], [0.0, 4.442, 1.963], [-1.923, 1.11, 1.963], [-3.846, 4.442, 1.963], [-5.77, 1.11, 1.963], [0.0, 4.442, 4.318], [-1.923, 1.11, 4.318], [-3.846, 4.442, 4.318], [-5.77, 1.11, 4.318], [-5.77, 5.552, 5.104], [0.0, 2.221, 5.104], [-1.923, 5.552, 5.104], [-3.846, 2.221, 5.104], [-3.896, 2.226, 7.429], [-5.811, 5.606, 7.473], [-1.929, 5.655, 7.49], [-7.64, 2.2, 7.468], [-1.926, 3.364, 7.988], [-5.752, 3.381, 8.352], [-3.914, 0.036, 8.361], [0.007, 0.008, 8.422], [-2.106, 3.36, 10.232], [-7.101, 1.907, 10.615], [-4.514, 0.724, 10.601], [-4.503, 3.165, 10.674], [-6.305, 5.312, 10.656], [-0.562, 3.976, 11.844], [-0.888, 6.573, 11.796], [-3.13, 5.162, 12.224], [-2.697, 1.812, 12.307], [-5.316, 3.514, 12.958], [-5.308, 0.243, 12.961], [-7.478, 1.902, 13.735], [-7.422, 5.269, 13.926], [-2.13, 3.603, 14.472], [-2.082, 0.201, 14.464], [-4.395, 1.907, 15.097], [-4.418, 5.232, 15.17], [-6.704, 3.558, 15.936], [-6.674, 0.258, 15.943], [-1.32, 1.913, 16.552], [-1.366, 5.248, 16.637], [-3.692, 3.596, 17.253], [-3.688, 0.217, 17.252], [-5.968, 1.901, 18.02], [-6.006, 5.235, 18.119], [-0.601, 3.54, 18.776], [-0.565, 0.266, 18.743]]}}, {"contact_face": "(110)", "contact_strains_percent": [3.9, 1.8], "area_angstrom2": 64.1, "formula": "Os24Si78Zr27", "electron_barrier_eV": 0.29, "hole_barrier_eV": 0.83, "interface_energy_J_per_m2": 0.75, "k_mesh": [4, 4, 1], "largest_force_eV_per_angstrom": 0.099, "relaxation_settled": true, "thickest_mixed_layer_angstrom": 0.8, "contact_atoms": 51, "contact_atoms_over_3.6_angstrom_from_the_semiconductors": 32, "structure_from_the_learned_potential": {"lattice_angstrom": [[0.0, 6.662, 0.0], [-9.616, -3.331, 0.0], [-2.429, -2.221, 38.975]], "species": ["Zr", "Zr", "Zr", "Zr", "Os", "Os", "Os", "Os", "Zr", "Os", "Os", "Os", "Os", "Zr", "Zr", "Zr", "Si", "Si", "Si", "Si", "Zr", "Si", "Si", "Si", "Si", "Si", "Si", "Si", "Si", "Si", "Si", "Si", "Si", "Si", "Si", "Si", "Si", "Si", "Si", "Si", "Si", "Si", "Si", "Si", "Si", "Si", "Si", "Si", "Si", "Si", "Si", "Si", "Si", "Si", "Si", "Si", "Si", "Si", "Si", "Si", "Si", "Si", "Si", "Si", "Si", "Si", "Si", "Si", "Si", "Si", "Si", "Si", "Si", "Si", "Si", "Si", "Si", "Si", "Si", "Si", "Si", "Si", "Si", "Si", "Si", "Si", "Si", "Si", "Si", "Si", "Si", "Zr", "Zr", "Si", "Si", "Si", "Si", "Zr", "Zr", "Os", "Os", "Os", "Os", "Zr", "Zr", "Os", "Os", "Os", "Os", "Zr", "Zr", "Zr", "Zr", "Zr", "Zr", "Zr", "Zr", "Os", "Os", "Os", "Os", "Zr", "Zr", "Zr", "Zr", "Os", "Os", "Os", "Os"], "cartesian_positions_angstrom": [[-1.409, 3.45, -14.499], [-6.265, 3.45, -14.5], [-1.417, 0.127, -14.486], [-6.256, 0.127, -14.486], [-3.836, 1.765, -14.426], [-3.835, 5.132, -14.427], [-8.647, -1.54, -14.371], [-8.642, 1.791, -14.371], [-3.836, 3.472, -12.243], [-1.404, 5.143, -12.22], [-6.266, -1.52, -12.222], [-1.439, 1.776, -12.198], [-6.231, 1.776, -12.199], [-3.836, 0.049, -12.106], [-8.674, 0.131, -12.048], [-8.612, 3.463, -12.051], [-1.65, 3.499, -10.528], [-6.026, 3.499, -10.529], [-6.271, 0.118, -10.445], [-1.39, 0.121, -10.446], [-3.839, 1.94, -9.655], [-0.077, 6.618, -8.397], [-7.603, -0.044, -8.404], [-3.842, -0.178, -8.272], [-5.857, 3.283, -8.187], [-1.821, 3.284, -8.185], [-7.779, -2.224, -7.505], [-9.516, 1.106, -7.502], [-3.84, 4.318, -7.47], [-5.759, 1.026, -7.43], [-1.922, 1.026, -7.428], [-7.693, -2.221, -5.104], [-3.846, 4.442, -5.104], [-5.77, 1.11, -5.104], [0.0, 4.442, -5.104], [-1.923, 1.11, -5.104], [-5.77, -1.11, -4.318], [-1.923, 5.552, -4.318], [-3.846, 2.221, -4.318], [-7.693, 2.221, -4.318], [0.0, 2.221, -4.318], [-5.77, -1.11, -1.963], [-1.923, 5.552, -1.963], [-3.846, 2.221, -1.963], [-7.693, 2.221, -1.963], [0.0, 2.221, -1.963], [-3.846, 0.0, -1.178], [0.0, 6.662, -1.178], [-1.923, 3.331, -1.178], [-5.77, 3.331, -1.178], [-7.693, 0.0, -1.178], [-3.846, 0.0, 1.178], [0.0, 6.662, 1.178], [-1.923, 3.331, 1.178], [-5.77, 3.331, 1.178], [-7.693, 0.0, 1.178], [-1.923, 1.11, 1.963], [-7.693, -2.221, 1.963], [0.0, 4.442, 1.963], [-3.846, 4.442, 1.963], [-5.77, 1.11, 1.963], [-1.923, 1.11, 4.318], [-7.693, -2.221, 4.318], [0.0, 4.442, 4.318], [-3.846, 4.442, 4.318], [-5.77, 1.11, 4.318], [0.0, 2.221, 5.104], [-5.77, -1.11, 5.104], [-7.693, 2.221, 5.104], [-1.923, 5.552, 5.104], [-3.846, 2.221, 5.104], [-3.852, 2.243, 7.432], [-7.726, 2.186, 7.461], [-9.593, -1.143, 7.462], [-1.89, 5.546, 7.48], [-5.812, -1.12, 7.48], [-3.852, 0.018, 8.145], [-1.899, 3.299, 8.198], [-5.807, 3.296, 8.2], [-7.727, -0.006, 8.333], [-9.59, 3.327, 8.333], [-3.856, 0.144, 10.465], [-1.88, 3.371, 10.535], [-5.835, 3.366, 10.538], [-7.802, 0.033, 10.736], [-9.527, 3.368, 10.736], [-3.86, 4.529, 10.934], [-5.835, 1.147, 11.415], [-1.88, 1.151, 11.414], [-0.115, 4.516, 11.61], [-7.6, -2.148, 11.614], [-3.861, 2.95, 13.015], [-3.856, -0.455, 13.089], [-1.509, 4.559, 13.674], [-6.205, -2.102, 13.675], [-6.059, 1.219, 13.783], [-1.653, 1.22, 13.783], [-8.674, -2.108, 15.306], [-8.663, 1.223, 15.306], [-1.448, 2.913, 15.485], [-6.274, 2.911, 15.486], [-6.274, -0.456, 15.488], [-1.449, -0.455, 15.488], [-3.859, 1.245, 15.585], [-3.86, 4.558, 15.592], [-8.67, -0.438, 17.653], [-8.67, 2.894, 17.654], [-3.862, 2.898, 17.774], [-3.862, -0.436, 17.777], [-6.311, -2.102, 17.791], [-1.411, 4.56, 17.791], [-6.306, 1.229, 17.796], [-1.416, 1.229, 17.797], [-8.67, 1.232, 20.011], [-3.862, 4.563, 20.018], [-8.67, -2.099, 20.014], [-3.861, 1.231, 20.017], [-6.284, -0.434, 20.016], [-1.443, 2.894, 20.014], [-6.283, 2.895, 20.016], [-1.443, -0.434, 20.015], [-1.458, 4.563, 22.266], [-6.268, -2.097, 22.273], [-1.455, 1.232, 22.267], [-6.268, 1.232, 22.26], [-8.677, -0.434, 22.269], [-3.854, 2.897, 22.268], [-8.679, 2.897, 22.269], [-3.856, -0.435, 22.267]]}, "structure_relaxed_in_r2scan": {"lattice_angstrom": [[0.0, 6.662, 0.0], [-9.616, -3.331, 0.0], [-2.419, -2.215, 38.982]], "species": ["Zr", "Zr", "Zr", "Zr", "Os", "Os", "Os", "Os", "Zr", "Os", "Os", "Os", "Os", "Zr", "Zr", "Zr", "Si", "Si", "Si", "Si", "Zr", "Si", "Si", "Si", "Si", "Si", "Si", "Si", "Si", "Si", "Si", "Si", "Si", "Si", "Si", "Si", "Si", "Si", "Si", "Si", "Si", "Si", "Si", "Si", "Si", "Si", "Si", "Si", "Si", "Si", "Si", "Si", "Si", "Si", "Si", "Si", "Si", "Si", "Si", "Si", "Si", "Si", "Si", "Si", "Si", "Si", "Si", "Si", "Si", "Si", "Si", "Si", "Si", "Si", "Si", "Si", "Si", "Si", "Si", "Si", "Si", "Si", "Si", "Si", "Si", "Si", "Si", "Si", "Si", "Si", "Si", "Zr", "Zr", "Si", "Si", "Si", "Si", "Zr", "Zr", "Os", "Os", "Os", "Os", "Zr", "Zr", "Os", "Os", "Os", "Os", "Zr", "Zr", "Zr", "Zr", "Zr", "Zr", "Zr", "Zr", "Os", "Os", "Os", "Os", "Zr", "Zr", "Zr", "Zr", "Os", "Os", "Os", "Os"], "cartesian_positions_angstrom": [[-1.435, 3.448, -14.49], [-6.262, 3.444, -14.491], [-1.419, 0.121, -14.486], [-6.274, 0.118, -14.493], [-3.849, 1.768, -14.426], [-3.846, 5.121, -14.452], [-8.647, -1.544, -14.364], [-8.656, 1.788, -14.364], [-3.849, 3.464, -12.222], [-1.416, 5.155, -12.217], [-6.271, -1.511, -12.22], [-1.422, 1.758, -12.222], [-6.266, 1.749, -12.22], [-3.853, 0.049, -12.143], [-8.681, 0.117, -12.031], [-8.628, 3.447, -12.016], [-1.604, 3.472, -10.538], [-6.086, 3.468, -10.538], [-6.232, 0.14, -10.438], [-1.483, 0.147, -10.431], [-3.845, 1.878, -9.698], [-0.042, 6.629, -8.43], [-7.634, -0.033, -8.417], [-3.833, -0.154, -8.172], [-5.862, 3.271, -8.193], [-1.814, 3.266, -8.197], [-7.763, -2.222, -7.503], [-9.53, 1.11, -7.506], [-3.837, 4.3, -7.471], [-5.783, 0.996, -7.426], [-1.891, 0.994, -7.427], [-7.693, -2.221, -5.104], [-3.846, 4.442, -5.104], [-5.77, 1.11, -5.104], [0.0, 4.442, -5.104], [-1.923, 1.11, -5.104], [-5.77, -1.11, -4.318], [-1.923, 5.552, -4.318], [-3.846, 2.221, -4.318], [-7.693, 2.221, -4.318], [0.0, 2.221, -4.318], [-5.77, -1.11, -1.963], [-1.923, 5.552, -1.963], [-3.846, 2.221, -1.963], [-7.693, 2.221, -1.963], [0.0, 2.221, -1.963], [-3.846, 0.0, -1.178], [0.0, 6.662, -1.178], [-1.923, 3.331, -1.178], [-5.77, 3.331, -1.178], [-7.693, 0.0, -1.178], [-3.846, 0.0, 1.178], [0.0, 6.662, 1.178], [-1.923, 3.331, 1.178], [-5.77, 3.331, 1.178], [-7.693, 0.0, 1.178], [-1.923, 1.11, 1.963], [-7.693, -2.221, 1.963], [0.0, 4.442, 1.963], [-3.846, 4.442, 1.963], [-5.77, 1.11, 1.963], [-1.923, 1.11, 4.318], [-7.693, -2.221, 4.318], [0.0, 4.442, 4.318], [-3.846, 4.442, 4.318], [-5.77, 1.11, 4.318], [0.0, 2.221, 5.104], [-5.77, -1.11, 5.104], [-7.693, 2.221, 5.104], [-1.923, 5.552, 5.104], [-3.846, 2.221, 5.104], [-3.849, 2.243, 7.432], [-7.726, 2.186, 7.457], [-9.588, -1.146, 7.458], [-1.886, 5.542, 7.48], [-5.812, -1.12, 7.479], [-3.848, 0.012, 8.142], [-1.891, 3.29, 8.2], [-5.806, 3.292, 8.2], [-7.723, -0.008, 8.331], [-9.589, 3.321, 8.332], [-3.857, 0.138, 10.462], [-1.874, 3.369, 10.535], [-5.834, 3.375, 10.536], [-7.798, 0.03, 10.734], [-9.527, 3.36, 10.733], [-3.853, 4.514, 10.926], [-5.84, 1.135, 11.431], [-1.867, 1.13, 11.432], [-0.108, 4.502, 11.62], [-7.602, -2.16, 11.624], [-3.866, 2.964, 13.05], [-3.854, -0.43, 13.087], [-1.554, 4.576, 13.674], [-6.164, -2.09, 13.674], [-6.095, 1.229, 13.788], [-1.62, 1.232, 13.787], [-8.686, -2.099, 15.263], [-8.653, 1.233, 15.27], [-1.425, 2.942, 15.492], [-6.301, 2.932, 15.496], [-6.294, -0.468, 15.495], [-1.424, -0.461, 15.501], [-3.857, 1.264, 15.581], [-3.858, 4.566, 15.628], [-8.67, -0.432, 17.648], [-8.67, 2.9, 17.648], [-3.86, 2.893, 17.802], [-3.863, -0.418, 17.801], [-6.31, -2.098, 17.789], [-1.413, 4.567, 17.794], [-6.291, 1.235, 17.785], [-1.429, 1.234, 17.787], [-8.67, 1.235, 19.995], [-3.861, 4.566, 20.018], [-8.671, -2.097, 19.994], [-3.86, 1.232, 20.017], [-6.28, -0.429, 20.02], [-1.442, 2.896, 20.025], [-6.276, 2.899, 20.022], [-1.449, -0.432, 20.027], [-1.45, 4.563, 22.294], [-6.268, -2.098, 22.284], [-1.459, 1.232, 22.291], [-6.271, 1.234, 22.284], [-8.678, -0.432, 22.265], [-3.853, 2.901, 22.275], [-8.677, 2.898, 22.26], [-3.854, -0.432, 22.278]]}}, {"contact_face": "(110)", "contact_strains_percent": [1.8, -3.0], "area_angstrom2": 89.7, "formula": "Os34Si106Zr38", "electron_barrier_eV": 0.38, "hole_barrier_eV": 0.74, "interface_energy_J_per_m2": 0.68, "rough_electron_barriers_at_the_semiconductors_upper_and_lower_faces_from_the_field_in_its_middle_eV": [0.3, 0.47], "depth_of_the_deepest_atom_whose_bonding_differs_from_the_bulks_angstrom": 4.0, "k_mesh": [4, 2, 1], "largest_force_eV_per_angstrom": 0.052, "relaxation_settled": true, "thickest_mixed_layer_angstrom": 0.7, "contact_atoms": 72, "contact_atoms_over_3.6_angstrom_from_the_semiconductors": 44, "structure_from_the_learned_potential": {"lattice_angstrom": [[0.0, 6.662, 0.0], [-13.463, -3.331, 0.0], [-5.053, -3.305, 37.952]], "species": ["Zr", "Zr", "Zr", "Zr", "Zr", "Zr", "Os", "Os", "Os", "Os", "Os", "Os", "Os", "Si", "Os", "Os", "Os", "Zr", "Zr", "Zr", "Zr", "Zr", "Zr", "Si", "Si", "Si", "Si", "Si", "Si", "Si", "Si", "Si", "Si", "Si", "Si", "Si", "Si", "Si", "Si", "Si", "Si", "Si", "Si", "Si", "Si", "Si", "Si", "Si", "Si", "Si", "Si", "Si", "Si", "Si", "Si", "Si", "Si", "Si", "Si", "Si", "Si", "Si", "Si", "Si", "Si", "Si", "Si", "Si", "Si", "Si", "Si", "Si", "Si", "Si", "Si", "Si", "Si", "Si", "Si", "Si", "Si", "Si", "Si", "Si", "Si", "Si", "Si", "Si", "Si", "Si", "Si", "Si", "Si", "Si", "Si", "Si", "Si", "Si", "Si", "Si", "Si", "Si", "Si", "Si", "Si", "Si", "Si", "Si", "Si", "Si", "Si", "Si", "Si", "Si", "Si", "Si", "Si", "Si", "Si", "Si", "Si", "Zr", "Zr", "Si", "Si", "Si", "Si", "Si", "Si", "Si", "Zr", "Zr", "Os", "Os", "Os", "Os", "Zr", "Zr", "Zr", "Zr", "Os", "Os", "Os", "Os", "Os", "Os", "Os", "Os", "Zr", "Zr", "Zr", "Zr", "Zr", "Zr", "Zr", "Zr", "Zr", "Zr", "Zr", "Zr", "Os", "Os", "Os", "Os", "Os", "Os", "Zr", "Zr", "Zr", "Zr", "Zr", "Zr", "Os", "Os", "Os", "Os", "Os", "Os"], "cartesian_positions_angstrom": [[-11.895, 0.436, -16.142], [-11.892, 3.696, -16.113], [-7.411, 0.375, -16.036], [-7.425, 3.783, -16.003], [-2.924, 0.417, -16.01], [-2.938, 3.752, -16.007], [-9.644, 2.07, -16.075], [-5.197, 2.079, -16.036], [-0.665, 5.404, -16.035], [-5.167, -1.248, -15.985], [-0.628, 2.075, -15.945], [-9.713, -1.256, -15.941], [-7.439, 2.073, -13.946], [-11.879, -1.232, -13.999], [-11.852, 2.031, -13.936], [-2.974, 2.085, -13.844], [-2.896, 5.424, -13.833], [-9.607, 0.42, -13.618], [-5.204, 0.401, -13.562], [-5.233, 3.724, -13.525], [-0.708, 3.742, -13.544], [-9.666, 3.668, -13.527], [-0.646, 0.379, -13.528], [-7.629, 2.191, -11.584], [-11.598, 2.156, -11.565], [-3.699, 2.13, -11.522], [-2.074, 5.46, -11.508], [-5.794, -1.184, -11.343], [-13.389, -1.171, -11.343], [-9.582, -1.183, -11.319], [-0.05, 6.568, -10.631], [-9.614, 3.227, -10.621], [-5.702, 3.239, -10.614], [-7.68, -0.0, -10.602], [-11.487, -0.015, -10.582], [-1.872, 3.275, -10.573], [-3.888, -0.045, -10.573], [-9.616, 3.32, -8.264], [-0.024, 6.667, -8.268], [-5.737, 3.331, -8.258], [-7.689, 0.015, -8.246], [-11.527, 0.014, -8.237], [-1.904, 3.349, -8.226], [-3.855, 0.023, -8.226], [-7.682, 4.445, -7.487], [-11.545, -2.217, -7.484], [-3.832, 4.461, -7.46], [-1.928, 1.126, -7.458], [-13.45, 1.123, -7.456], [-5.773, 1.12, -7.451], [-9.608, 1.109, -7.451], [-7.693, 4.442, -5.104], [-3.846, 4.442, -5.104], [-5.77, 1.11, -5.104], [0.0, 4.442, -5.104], [-1.923, 1.11, -5.104], [-9.616, 1.11, -5.104], [-11.539, -2.221, -5.104], [-5.77, -1.11, -4.318], [-1.923, 5.552, -4.318], [-3.846, 2.221, -4.318], [-11.539, 2.221, -4.318], [0.0, 2.221, -4.318], [-7.693, 2.221, -4.318], [-9.616, -1.11, -4.318], [-5.77, -1.11, -1.963], [-1.923, 5.552, -1.963], [-3.846, 2.221, -1.963], [-11.539, 2.221, -1.963], [0.0, 2.221, -1.963], [-7.693, 2.221, -1.963], [-9.616, -1.11, -1.963], [-3.846, 0.0, -1.178], [0.0, 6.662, -1.178], [-1.923, 3.331, -1.178], [-9.616, 3.331, -1.178], [-11.539, 0.0, -1.178], [-5.77, 3.331, -1.178], [-7.693, 0.0, -1.178], [-3.846, 0.0, 1.178], [0.0, 6.662, 1.178], [-1.923, 3.331, 1.178], [-9.616, 3.331, 1.178], [-11.539, 0.0, 1.178], [-5.77, 3.331, 1.178], [-7.693, 0.0, 1.178], [-1.923, 1.11, 1.963], [-11.539, -2.221, 1.963], [0.0, 4.442, 1.963], [-7.693, 4.442, 1.963], [-9.616, 1.11, 1.963], [-3.846, 4.442, 1.963], [-5.77, 1.11, 1.963], [-1.923, 1.11, 4.318], [-11.539, -2.221, 4.318], [0.0, 4.442, 4.318], [-7.693, 4.442, 4.318], [-9.616, 1.11, 4.318], [-3.846, 4.442, 4.318], [-5.77, 1.11, 4.318], [0.0, 2.221, 5.104], [-9.616, -1.11, 5.104], [-11.539, 2.221, 5.104], [-5.77, -1.11, 5.104], [-7.693, 2.221, 5.104], [-1.923, 5.552, 5.104], [-3.846, 2.221, 5.104], [-7.686, 2.218, 7.416], [-3.821, 2.251, 7.428], [-9.55, -1.111, 7.427], [-5.774, -1.063, 7.452], [-13.456, -1.124, 7.453], [-1.953, 5.61, 7.461], [-11.64, 2.244, 7.58], [-11.484, -0.06, 8.219], [-9.667, 3.349, 8.281], [-3.875, -0.004, 8.307], [-7.67, -0.011, 8.316], [-1.818, 3.415, 8.306], [-5.755, 3.407, 8.342], [-0.143, 0.08, 8.456], [-7.752, 2.062, 10.056], [-3.726, 2.054, 10.049], [-11.567, -1.189, 10.31], [-1.391, 0.408, 10.594], [-9.971, 3.718, 10.673], [-1.501, 3.736, 10.684], [-9.915, 0.542, 10.727], [-5.73, 0.354, 10.782], [-5.725, 3.842, 10.796], [-12.489, -2.882, 12.269], [-12.498, 0.446, 12.32], [-1.255, 5.418, 12.467], [-1.304, 2.074, 12.476], [-10.201, 2.143, 12.505], [-10.163, -1.18, 12.525], [-3.502, 0.367, 12.538], [-7.927, 3.822, 12.559], [-3.532, 3.779, 12.556], [-7.913, 0.411, 12.611], [-5.724, 2.099, 12.623], [-5.721, -1.229, 12.655], [-12.469, -1.229, 14.753], [-12.473, 2.104, 14.772], [-3.47, 5.423, 14.883], [-3.471, 2.087, 14.88], [-7.995, 2.107, 14.892], [-7.985, -1.23, 14.904], [-10.26, 3.773, 14.871], [-1.209, 0.426, 14.867], [-10.26, 0.445, 14.887], [-1.216, 3.757, 14.88], [-5.729, 3.751, 14.986], [-5.721, 0.438, 14.991], [-8.008, 0.438, 17.251], [-12.46, 0.439, 17.212], [-3.465, 3.766, 17.238], [-8.007, 3.769, 17.244], [-12.459, -2.898, 17.199], [-3.464, 0.431, 17.232], [-5.738, -1.233, 17.253], [-10.241, -1.228, 17.214], [-1.223, 2.099, 17.198], [-5.739, 2.1, 17.25], [-10.245, 2.105, 17.218], [-1.224, 5.429, 17.203], [-10.233, 0.434, 19.593], [-1.219, 3.761, 19.558], [-5.749, 3.765, 19.572], [-10.229, 3.777, 19.583], [-1.218, 0.441, 19.545], [-5.752, 0.438, 19.569], [-7.976, -1.228, 19.582], [-12.462, -1.227, 19.558], [-3.485, 2.101, 19.524], [-7.996, 2.104, 19.571], [-12.47, 2.102, 19.582], [-3.483, 5.428, 19.551]]}, "structure_relaxed_in_r2scan": {"lattice_angstrom": [[0.0, 6.662, 0.0], [-13.463, -3.331, 0.0], [-5.09, -3.259, 37.94]], "species": ["Zr", "Zr", "Zr", "Zr", "Zr", "Zr", "Os", "Os", "Os", "Os", "Os", "Os", "Os", "Si", "Os", "Os", "Os", "Zr", "Zr", "Zr", "Zr", "Zr", "Zr", "Si", "Si", "Si", "Si", "Si", "Si", "Si", "Si", "Si", "Si", "Si", "Si", "Si", "Si", "Si", "Si", "Si", "Si", "Si", "Si", "Si", "Si", "Si", "Si", "Si", "Si", "Si", "Si", "Si", "Si", "Si", "Si", "Si", "Si", "Si", "Si", "Si", "Si", "Si", "Si", "Si", "Si", "Si", "Si", "Si", "Si", "Si", "Si", "Si", "Si", "Si", "Si", "Si", "Si", "Si", "Si", "Si", "Si", "Si", "Si", "Si", "Si", "Si", "Si", "Si", "Si", "Si", "Si", "Si", "Si", "Si", "Si", "Si", "Si", "Si", "Si", "Si", "Si", "Si", "Si", "Si", "Si", "Si", "Si", "Si", "Si", "Si", "Si", "Si", "Si", "Si", "Si", "Si", "Si", "Si", "Si", "Si", "Si", "Zr", "Zr", "Si", "Si", "Si", "Si", "Si", "Si", "Si", "Zr", "Zr", "Os", "Os", "Os", "Os", "Zr", "Zr", "Zr", "Zr", "Os", "Os", "Os", "Os", "Os", "Os", "Os", "Os", "Zr", "Zr", "Zr", "Zr", "Zr", "Zr", "Zr", "Zr", "Zr", "Zr", "Zr", "Zr", "Os", "Os", "Os", "Os", "Os", "Os", "Zr", "Zr", "Zr", "Zr", "Zr", "Zr", "Os", "Os", "Os", "Os", "Os", "Os"], "cartesian_positions_angstrom": [[-11.872, 0.38, -16.193], [-11.863, 3.653, -16.055], [-7.36, 0.339, -16.062], [-7.406, 3.768, -15.952], [-2.872, 0.374, -16.021], [-2.915, 3.698, -16.026], [-9.613, 2.027, -16.084], [-5.154, 2.042, -16.068], [-0.64, 5.345, -16.053], [-5.135, -1.288, -16.016], [-0.61, 2.031, -15.978], [-9.67, -1.28, -16.004], [-7.371, 2.052, -13.932], [-11.823, -1.107, -13.937], [-11.828, 1.839, -13.937], [-2.926, 2.035, -13.847], [-2.891, 5.405, -13.858], [-9.485, 0.363, -13.689], [-5.125, 0.351, -13.612], [-5.168, 3.712, -13.549], [-0.759, 3.694, -13.582], [-9.759, 3.61, -13.494], [-0.529, 0.327, -13.523], [-7.656, 2.207, -11.567], [-11.628, 2.134, -11.57], [-3.698, 2.145, -11.521], [-2.104, 5.499, -11.522], [-5.821, -1.155, -11.382], [-13.428, -1.145, -11.36], [-9.624, -1.154, -11.346], [-0.068, 6.585, -10.641], [-9.648, 3.254, -10.626], [-5.72, 3.261, -10.628], [-7.712, -0.001, -10.601], [-11.524, -0.014, -10.555], [-1.893, 3.311, -10.559], [-3.912, -0.026, -10.556], [-9.628, 3.326, -8.26], [-0.031, 6.673, -8.266], [-5.748, 3.337, -8.263], [-7.702, 0.019, -8.245], [-11.54, 0.009, -8.217], [-1.912, 3.367, -8.213], [-3.87, 0.03, -8.214], [-7.691, 4.445, -7.489], [-11.553, -2.222, -7.477], [-3.846, 4.462, -7.456], [-1.937, 1.132, -7.46], [-13.456, 1.128, -7.45], [-5.787, 1.126, -7.449], [-9.618, 1.111, -7.451], [-7.693, 4.442, -5.104], [-3.846, 4.442, -5.104], [-5.77, 1.11, -5.104], [0.0, 4.442, -5.104], [-1.923, 1.11, -5.104], [-9.616, 1.11, -5.104], [-11.539, -2.221, -5.104], [-5.77, -1.11, -4.318], [-1.923, 5.552, -4.318], [-3.846, 2.221, -4.318], [-11.539, 2.221, -4.318], [0.0, 2.221, -4.318], [-7.693, 2.221, -4.318], [-9.616, -1.11, -4.318], [-5.77, -1.11, -1.963], [-1.923, 5.552, -1.963], [-3.846, 2.221, -1.963], [-11.539, 2.221, -1.963], [0.0, 2.221, -1.963], [-7.693, 2.221, -1.963], [-9.616, -1.11, -1.963], [-3.846, 0.0, -1.178], [0.0, 6.662, -1.178], [-1.923, 3.331, -1.178], [-9.616, 3.331, -1.178], [-11.539, 0.0, -1.178], [-5.77, 3.331, -1.178], [-7.693, 0.0, -1.178], [-3.846, 0.0, 1.178], [0.0, 6.662, 1.178], [-1.923, 3.331, 1.178], [-9.616, 3.331, 1.178], [-11.539, 0.0, 1.178], [-5.77, 3.331, 1.178], [-7.693, 0.0, 1.178], [-1.923, 1.11, 1.963], [-11.539, -2.221, 1.963], [0.0, 4.442, 1.963], [-7.693, 4.442, 1.963], [-9.616, 1.11, 1.963], [-3.846, 4.442, 1.963], [-5.77, 1.11, 1.963], [-1.923, 1.11, 4.318], [-11.539, -2.221, 4.318], [0.0, 4.442, 4.318], [-7.693, 4.442, 4.318], [-9.616, 1.11, 4.318], [-3.846, 4.442, 4.318], [-5.77, 1.11, 4.318], [0.0, 2.221, 5.104], [-9.616, -1.11, 5.104], [-11.539, 2.221, 5.104], [-5.77, -1.11, 5.104], [-7.693, 2.221, 5.104], [-1.923, 5.552, 5.104], [-3.846, 2.221, 5.104], [-7.697, 2.204, 7.402], [-3.817, 2.242, 7.42], [-9.534, -1.138, 7.425], [-5.77, -1.07, 7.461], [-13.463, -1.144, 7.45], [-1.956, 5.594, 7.471], [-11.635, 2.22, 7.582], [-11.478, -0.105, 8.171], [-9.66, 3.307, 8.268], [-3.873, 0.005, 8.283], [-7.675, -0.004, 8.29], [-1.809, 3.393, 8.324], [-5.75, 3.387, 8.367], [-0.132, 0.058, 8.465], [-7.714, 2.055, 10.064], [-3.752, 2.035, 10.063], [-11.572, -1.122, 10.302], [-1.421, 0.426, 10.611], [-9.976, 3.726, 10.668], [-1.462, 3.722, 10.694], [-9.906, 0.572, 10.729], [-5.725, 0.344, 10.811], [-5.732, 3.836, 10.807], [-12.489, -2.855, 12.281], [-12.502, 0.474, 12.305], [-1.258, 5.439, 12.469], [-1.303, 2.068, 12.512], [-10.212, 2.158, 12.532], [-10.141, -1.17, 12.528], [-3.516, 0.388, 12.552], [-7.936, 3.842, 12.558], [-3.526, 3.797, 12.548], [-7.911, 0.419, 12.612], [-5.731, 2.106, 12.677], [-5.722, -1.22, 12.664], [-12.478, -1.218, 14.759], [-12.476, 2.121, 14.77], [-3.477, 5.431, 14.9], [-3.475, 2.105, 14.894], [-8.001, 2.114, 14.907], [-7.994, -1.22, 14.92], [-10.26, 3.786, 14.867], [-1.221, 0.439, 14.868], [-10.269, 0.451, 14.878], [-1.222, 3.767, 14.871], [-5.732, 3.76, 14.971], [-5.732, 0.452, 14.993], [-8.017, 0.446, 17.237], [-12.468, 0.447, 17.204], [-3.471, 3.777, 17.226], [-8.004, 3.774, 17.231], [-12.461, -2.888, 17.194], [-3.471, 0.438, 17.225], [-5.74, -1.223, 17.248], [-10.243, -1.219, 17.207], [-1.232, 2.109, 17.194], [-5.738, 2.111, 17.245], [-10.245, 2.112, 17.203], [-1.232, 5.436, 17.193], [-10.249, 0.444, 19.594], [-1.227, 3.77, 19.576], [-5.746, 3.768, 19.578], [-10.221, 3.779, 19.574], [-1.222, 0.448, 19.536], [-5.765, 0.442, 19.554], [-7.983, -1.222, 19.556], [-12.468, -1.219, 19.544], [-3.488, 2.116, 19.511], [-7.991, 2.11, 19.547], [-12.469, 2.109, 19.545], [-3.488, 5.417, 19.521]]}}], "notes_on_the_results": {"notes": ["the chemical potentials given are in the middle of the range that the two crystals allow; the search could add or remove atoms at those, as if from a reservoir, and the interface energy includes what that gained; had the two crystals been their only source, with pure elements left over, the same cells would give about 1.0 J/m², or less if those elements reacted in turn", "in 2 of its 4 cells the two crystals have mixed, so the interface isn't abrupt: the barrier there is that of the mixed layer found, and not of the contact's own crystal and face, and the interface energy includes the heat of that reaction, as far as this thin cell and short search let it go"]}, "run_times": ["structure search with the learned potential PET-MAD, 8 runs (89 to 178 atoms): 476 to 1,051 s each on 16 vCPUs (AMD EPYC, Intel Xeon).", "r²SCAN relaxation in our DFT code, 4 runs (89 to 178 atoms): 57 to 369 s each on 16 vCPUs (AMD EPYC, Intel Xeon).", "r²SCAN single point in our DFT code (122 atoms): 627 s on 16 vCPUs (Intel Xeon).", "r²SCAN single point in our DFT code, 3 runs (89 to 178 atoms): 107 to 214 s each on 16 vCPUs (AMD EPYC, Intel Xeon)."]}